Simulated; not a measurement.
{"formula": "Ti4IrZn", "space_group": "P4/mmm", "property": "relaxed structure and formation energy", "method": {"name": "r²SCAN", "program": "dft", "known_error": "On alloys and other crystals with few anions or none in our tests, it missed measured formation enthalpies by 0.05 eV per atom and volumes by 1.5% on average. Its competing phases and elements may have used any of our builds. Put on one zero, their energies agreed within 0.13 meV per atom in nine of ten, but about one magnetic run in fifty ended in another state."}, "notes": ["A learned potential took the relaxation's first steps, and DFT finished it. No distortion of lower symmetry was looked for, except any that an order of spins or orbitals brings, so the crystal may be unstable against one.", "The values with spin–orbit coupling rest on a further run, with no atom moved. All the others leave it out.", "The hull is built from a list of measured and predicted phases of these elements, in the same method. Most of those were relaxed by a learned potential and then loosely by DFT, which in a few left the potential's cell as it was.", "In our tests the cohesive energies of 22 transition metals missed by 0.4 eV per atom on average, and a compound carries its elements' errors in proportion.", "The states at the Fermi level are averaged over about 0.1 eV.", "A label such as Ti1 counts that element's sites, in the structure's order.", "The formation energy is relative to ω-Ti (lower in r²SCAN than its usual form), fcc Ir and hcp Zn.", "Our list of phases has no other structure of this formula, so none was compared."], "structure": {"cell": {"a": 3.049, "c": 10.137}, "sites": [["Ti", "2g", 0, 0, 0.332], ["Ti", "2h", 0.5, 0.5, 0.1577], ["Ir", "1a", 0, 0, 0], ["Zn", "1d", 0.5, 0.5, 0.5]], "relaxed_in": "r²SCAN", "before_relaxation": {"source": "a calculated one from the Open Quantum Materials Database", "space_group": "P4/mmm", "cell": {"a": 3.058, "c": 10.094}, "sites": [["Ti", "2g", 0, 0, 0.3307], ["Ti", "2h", 0.5, 0.5, 0.1587], ["Ir", "1a", 0, 0, 0], ["Zn", "1d", 0.5, 0.5, 0.5]]}}, "values": {"formation_energy_eV_per_atom": -0.479, "energy_above_hull_meV_per_atom": 19, "cohesive_energy_eV_per_atom": 5.03, "band_gap_eV": 0.0, "states_at_fermi_level_per_eV_per_atom": 0.62, "unenhanced_sommerfeld_coefficient_mJ_per_K2_per_mol_of_atoms": 1.47, "density_g_per_cm3": 7.92, "volume_Å3_per_atom": 15.7, "magnetic_order": "none", "formation_energy_with_spin_orbit_eV_per_atom": -0.477, "band_gap_with_spin_orbit_eV": 0.0, "states_at_fermi_level_with_spin_orbit_per_eV_per_atom": 0.62, "dimensions_of_bonding": 3, "is_polar": false, "nearest_neighbours_Å": {"Ti–Ir": 2.68, "Ti–Zn": 2.75}, "neighbours": {"Ti1": "4 Zn at 2.75 Å, 9 Ti (4 at 2.79, 4 at 3.05 and 1 at 3.41 Å) and 1 Ir at 3.37 Å", "Ti2": "4 Ir at 2.68 Å and 9 Ti (4 at 2.79, 4 at 3.05 and 1 at 3.20 Å)", "Ir": "8 Ti at 2.68 Å and 4 Ir at 3.05 Å", "Zn": "8 Ti at 2.75 Å and 4 Zn at 3.05 Å"}, "lowest_mixture_of_other_formulas": [{"formula": "Ti3Ir", "space_group": "Pm-3n", "share_of_atoms": 0.667, "formation_energy_eV_per_atom": -0.614, "structure_is_from": "the Materials Project"}, {"formula": "TiZn", "space_group": "P4/mmm", "share_of_atoms": 0.333, "formation_energy_eV_per_atom": -0.263, "structure_is_by_analogy": true}], "energy_above_that_mixture_meV_per_atom": 19}, "notes_on_the_results": {"notes": ["No lower state came from starting with parallel or opposed spins."]}, "run_times": {"relaxation_and_ground_state": ["The learned potential PET-MAD, first guess at the structure, which DFT may not use (6 atoms): 11 s on 4 vCPUs (AMD EPYC).", "r²SCAN single point, 13 runs: from 6 s (6 atoms, 324 k-points, light settings) to 37 s (12 atoms, 192 k-points, spin-polarised, light settings) on 4 vCPUs (AMD EPYC), summing to 3.1 min.", "r²SCAN relaxation (6 atoms, 392 k-points, 7 steps): 16 s on 4 vCPUs (AMD EPYC).", "r²SCAN single point with band energies (6 atoms, 486 k-points, bands at 234 k-points): 20 s on 4 vCPUs (AMD EPYC).", "r²SCAN single point with density of states (6 atoms, 200 k-points, 1,600-point k-mesh for the density of states): 14 s on 4 vCPUs (AMD EPYC).", "r²SCAN+SOC single point with density of states (6 atoms, 200 k-points, 1,600-point k-mesh for the density of states): 15 s on 16 vCPUs (AMD EPYC).", "Together these used 21 vCPU-minutes."]}}